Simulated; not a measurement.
{"formula": "CaSc2O4", "space_group": "Fd-3m", "property": "point defect", "of": {"defect": "La on Ca's site"}, "method": {"name": "HSE06 supercell at one k-point, with the atoms held where r²SCAN left them after a search in PBEsol, and corrected for its size", "program": "VASP 6.6.1, with our DFT code for the band gap and the permittivities, and pydefect 0.10.1 for the correction"}, "notes": ["Charges from +1 to −1 were calculated, in a supercell of 84 atoms whose images lie 11.1 Å apart. There, at one mean-value k-point, away from Γ, VASP relaxed nine defect structures with PBEsol, and then, with r²SCAN, the best at each charge that the defect held. A relaxation stops, often at its first step in the second functional, once it is predicted to gain under 4 meV more in the first or 8 meV in the second, and that gain is counted. One that runs out of steps may have up to 50 meV left. The size correction (after Kumagai and Oba) uses a static permittivity of 16.3.", "Only the nearest neighbours are listed, so longer bonds may be left out.", "The remaining notes are on the crystal's structure and ground state.", "The gap in r²SCAN is typically 20 to 30% too narrow, by our tests."], "caution": "Some of these results are doubtful; see the notes after them.", "values": {"host_band_gap_eV": 5.57, "stable_charges": [1, 0], "further_charges_may_be_stable": true, "transition_levels": [{"charges": "+1/0", "above_valence_band_eV": 5.52, "below_conduction_band_eV": 0.05, "kind": "shallow donor"}]}, "structure": {"origin_choice": 2, "cell": {"a": 9.068}, "sites": [["Ca", "8a", 0.125, 0.125, 0.125], ["Sc", "16d", 0.5, 0.5, 0.5], ["O", "32e", 0.2662, 0.2662, 0.2662]], "relaxed_in": "r²SCAN", "starting_structure": "a calculated one from the Open Quantum Materials Database"}, "ground_state": {"method": "r²SCAN", "program": "our DFT code", "energy_above_hull_meV_per_atom": 25, "magnetic_order": "none"}, "notes_on_the_results": {"notes": ["VASP then ran HSE06 on two of the defect's structures and on the perfect cell, with the atoms held. Those are the states that were stable in r²SCAN or might become so, with any other spin that lay lowest in PBEsol but that neither of the two could hold, and the hybrid hasn't tested any other charge. The valence-band top is the perfect cell's highest level, moved by r²SCAN's step from its k-point to the true top, and the gap of 5.6 eV is HSE06's by our DFT code.", "As the Fermi level rises through the gap, the defect's charge goes from +1 to 0. (+1/0) is shallow: no deeper state of its electron was found, and a hydrogen-like model with a calculated band mass of 0.95 free-electron masses binds it by roughly 0.048 eV. No negative state was found to be stable in the gap (but no starting structure put a second electron into the first one's distortion).", "Counting from the valence-band top, the study from r²SCAN's energies, in the same gap, has (+1/0) at 5.44 eV. That study's energy at a charge of 0 isn't plain r²SCAN's, whose self-interaction tends to spread a carrier. The trapped electron's energy is taken from its orbital, as calculated in the same structure without that carrier. Not all of that study's levels are settled.", "At a charge of +1, it has 4 O at 2.25 Å, where Ca had 4 O at 2.22 Å.", "Where La has a partly filled d or f shell, its levels are less sure, since its structures and spins come from semilocal functionals, and a hybrid too can misplace such a shell. At a charge of −1 the extra electrons spread widely from each of the search's usual starting structures that settled in PBEsol, whose conduction band lies too low. So three distorted starting structures were relaxed again at a k-point where that band lies 0.33 eV higher. None gave a settled structure with those electrons localised in the gap. A DX centre isn't ruled out.", "A shallow level's depth isn't the hybrid's own, since the model takes its mass and permittivity from the study in r²SCAN. HSE06 often makes so wide a gap too narrow, by a few tenths of an eV or, in the widest, by over 2 eV, so levels may lie further from one edge or both than is given, and one just inside the true gap may be missed.", "The remaining notes are on the crystal's structure and ground state.", "The crystal lies 25 meV per atom above another structure of this formula, a measured one (COD 1528585) in space group Pnma."], "on_the_method": {"known_error": "Twenty donors' levels were 0.13 eV from measured ones on average, but the eight deeper than 0.1 eV were 0.3 off and the worst 1.2."}}, "run_times": {"this_property": ["Our DFT code, r²SCAN single point (14 atoms, 4×4×4 k-mesh): 6 s on 4 vCPUs (Intel Xeon).", "Our DFT code, HSE06 single point with band energies (14 atoms, 3×3×3 k-mesh, bands at 1 k-point): 11 s on 16 vCPUs (Intel Xeon).", "Our DFT code, r²SCAN single point with band energies (14 atoms, 5×5×5 k-mesh, bands at 4 k-points): 6 s on 4 vCPUs (Intel Xeon).", "Our DFT code, r²SCAN DFPT Γ-point phonons, permittivity and Born charges with their ground state (14 atoms, 4×4×4 k-mesh, further k-points of its own for the field's response): 21 s on 16 vCPUs (AMD EPYC).", "pydefect, finite-size charge corrections, 13 runs: 1 to 2 s each on 4 vCPUs, summing to 24 s.", "Its runs, timed or not, include those on the perfect crystal, and the semilocal search for the defect's structures."]}}